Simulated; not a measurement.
{"material": "BaAg5", "structure_type": "space group P6/mmm", "space_group": "P6/mmm (191)", "method": "Plane-wave PAW DFT, on a perfect, fully ordered crystal. r²SCAN, PBEsol and RPBE each relaxed it at 0 K within its space group, and searched its primitive cell for a lower electronic or magnetic state. Each keeps its own lattice. The main method is r²SCAN, whose lattice and moments any further method takes, with no such search. Spin–orbit coupling is left out unless it's named. Each film or square line is a flawless single crystal at 295 K, with the bulk's bands, and with walls that are assumed to scatter every electron diffusely. Grain boundaries, liners, surface states and confinement are left out, so the narrowest widths only show that model's limit. It's solved in the relaxation-time approximation, in which each state takes the transport time of the nearest patch of the Fermi surface in the bulk's full Boltzmann solution for scattering by phonons. A mean is over 192 evenly spread orientations, as for long grains in series.", "lab_check": "This model passed its lab check on elemental metals' films. With diffuse faces the main method differed from 16 measured rises in resistivity of thin single-crystal films, of 6 elemental metals and nearly all from one laboratory, by 39% on average (12 too low), where our limit for passing is 50%, and gave about half of the one magnet's. It differed from 12 less certain values by a factor of 1.5 on average. An earlier study of this model missed a stricter limit on more films. Lines are unchecked. No compound has a firm check.", "conventional_cell_by_method": {"r²SCAN": {"a_A": 5.8593, "c_A": 4.5797}, "PBEsol": {"a_A": 5.7503, "c_A": 4.5452}, "RPBE": {"a_A": 6.0159, "c_A": 4.7154}}, "primitive_cell_in_r²SCAN": {"vectors_A": [[5.8593, 0.0, 0.0], [-2.9296, 5.0743, 0.0], [0.0, 0.0, 4.5797]], "fractional_sites": [["Ba", 0.0, 0.0, 0.0], ["Ag", 0.3333, 0.6667, 0.0], ["Ag", 0.6667, 0.3333, 0.0], ["Ag", 0.5, 0.0, 0.5], ["Ag", 0.0, 0.5, 0.5], ["Ag", 0.5, 0.5, 0.5]]}, "largest_difference_from_a_fuller_solution_on_the_Cartesian_axes_at_5_to_20_nm_percent": {"r²SCAN": 2.0, "PBEsol": 1.7, "RPBE": 2.8, "r²SCAN with spin–orbit coupling": 2.0}, "widths_nm": [2, 3, 4, 5, 7, 10, 15, 20, 30, 50], "mean_resistivity_uohm_cm": {"r²SCAN": {"bulk": 29.4, "film": [74.4, 60.6, 53.3, 48.7, 43.2, 39.0, 35.6, 33.9, 32.3, 31.1], "line": [123.0, 92.8, 77.1, 67.6, 56.6, 48.2, 41.6, 38.4, 35.2, 32.8]}, "PBEsol": {"bulk": 28.6, "film": [72.1, 58.9, 51.9, 47.5, 42.2, 38.1, 34.8, 33.2, 31.5, 30.3], "line": [119.0, 89.8, 74.9, 65.8, 55.2, 47.1, 40.7, 37.6, 34.4, 32.0]}, "RPBE": {"bulk": 26.6, "film": [71.6, 57.9, 50.6, 46.0, 40.6, 36.3, 32.9, 31.2, 29.6, 28.3], "line": [122.0, 91.1, 75.1, 65.4, 54.2, 45.7, 39.0, 35.7, 32.5, 30.0]}, "r²SCAN with spin–orbit coupling": {"bulk": 30.6, "film": [76.8, 62.6, 55.1, 50.4, 44.8, 40.4, 37.0, 35.3, 33.6, 32.4], "line": [127.0, 95.5, 79.5, 69.7, 58.4, 49.8, 43.1, 39.8, 36.6, 34.1]}}, "least_and_most_of_the_orientations_tried_in_r²SCAN_uohm_cm": {"film": {"5 nm": [18.3, 64.5], "10 nm": [15.3, 50.8], "20 nm": [13.9, 44.0]}, "line": {"5 nm": [24.7, 90.1], "10 nm": [18.2, 63.1], "20 nm": [15.2, 49.7]}}, "by_top_face_in_r²SCAN_uohm_cm": {"(0001), with the current along [11-20]": {"film": {"5 nm": 61.2, "10 nm": 50.1, "20 nm": 43.9}, "line": {"5 nm": 77.4, "10 nm": 58.3, "20 nm": 47.9}}, "(0001), with the current at right angles to [11-20]": {"film": {"5 nm": 61.2, "10 nm": 50.1, "20 nm": 43.9}, "line": {"5 nm": 90.1, "10 nm": 63.1, "20 nm": 49.7}}, "(10-10), with the current along [0001]": {"film": {"5 nm": 18.3, "10 nm": 15.3, "20 nm": 13.9}, "line": {"5 nm": 24.7, "10 nm": 18.2, "20 nm": 15.2}}, "(10-10), with the current at right angles to [0001]": {"film": {"5 nm": 51.4, "10 nm": 45.3, "20 nm": 41.6}, "line": {"5 nm": 77.4, "10 nm": 58.3, "20 nm": 47.9}}, "(11-20), with the current along [0001]": {"film": {"5 nm": 18.7, "10 nm": 15.4, "20 nm": 13.9}, "line": {"5 nm": 24.7, "10 nm": 18.2, "20 nm": 15.2}}, "(11-20), with the current at right angles to [0001]": {"film": {"5 nm": 63.2, "10 nm": 49.8, "20 nm": 43.3}, "line": {"5 nm": 90.1, "10 nm": 63.0, "20 nm": 49.7}}, "(10-11), with the current along [-12-10]": {"film": {"5 nm": 62.4, "10 nm": 50.3, "20 nm": 43.8}, "line": {"5 nm": 79.0, "10 nm": 59.5, "20 nm": 48.8}}, "(10-11), with the current at right angles to [-12-10]": {"film": {"5 nm": 51.2, "10 nm": 38.3, "20 nm": 31.9}, "line": {"5 nm": 64.7, "10 nm": 44.9, "20 nm": 35.2}}}, "mean_resistivity_of_a_10_nm_line": {"range_across_methods_as_percent_of_their_mean": 8.7, "over_copper's_in_the_same_functional": {"r²SCAN": 5.93, "PBEsol": 5.87, "RPBE": 5.26, "r²SCAN with spin–orbit coupling": 6.14}}, "mean_resistivity_of_a_5_nm_line": {"range_across_methods_as_percent_of_their_mean": 6.4, "over_copper's_in_the_same_functional": {"r²SCAN": 4.66, "PBEsol": 4.58, "RPBE": 4.24, "r²SCAN with spin–orbit coupling": 4.8}}, "run_times": ["r²SCAN relaxation of the crystal, with a search for lower electronic states, in the DFT code (6 atoms): 44 s on 32 vCPUs (AMD EPYC).", "PBEsol relaxation of the crystal, with a search for lower electronic states, in the DFT code (6 atoms): 43 s on 32 vCPUs (Intel Xeon).", "RPBE relaxation of the crystal, with a search for lower electronic states, in the DFT code (6 atoms): 39 s on 32 vCPUs (AMD EPYC).", "r²SCAN phonons and phonon-limited resistivity, in the DFT code (6 atoms): 1,519 s on 32 vCPUs (AMD EPYC).", "PBEsol phonons and phonon-limited resistivity, in the DFT code (6 atoms): 1,035 s on 32 vCPUs (AMD EPYC).", "RPBE phonons and phonon-limited resistivity, in the DFT code (6 atoms): 129 s on one H100.", "r²SCAN with spin–orbit coupling phonons and phonon-limited resistivity, in the DFT code (6 atoms): 415 s on one H100."]}